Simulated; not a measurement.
{"formula": "InSb", "space_group": "F-43m", "property": "sound speeds, the Debye temperature, and rough estimates of the thermal conductivity", "method": {"name": "Christoffel's equation for sound, starting from the crystal as relaxed in MS2", "program": "VASP 6.6.1", "run_in": "MS2", "by_quantity": ["Debye temperature, longitudinal speed of sound, transverse speed of sound: MS2, from the elastic constants"], "in_general": "The elastic constants, from strained cells in the ground state's own method, give the speeds and the Debye temperature. Cahill's model gives the conductivity of a glass, and Slack's formula a rough one for the crystal, with no scattering calculated and the anharmonicity guessed from Poisson's ratio. In our test on 51 measured crystals, with r²SCAN's elastic constants, Slack's was typically off by a factor of 2.6, either way. The ground state's own program gives the stresses. Our own scripts fit the elastic constants to them, and apply the published formulas."}, "structure": {"cell": {"a": 6.541}, "sites": [["In", "4a", 0, 0, 0], ["Sb", "4c", 0.25, 0.25, 0.25]], "relaxed_in": "MS2", "starting_structure": "a measured one from the Crystallography Open Database"}, "values": {"longitudinal_sound_speed_of_a_polycrystal_in_km/s": 3.51, "shear_sound_speed_of_a_polycrystal_in_km/s": 1.92, "Debye_mean_of_the_sound_speeds_in_km/s": 2.12, "highest_sound_speed_in_any_direction_in_km/s": 3.73, "lowest_sound_speed_in_any_direction_in_km/s": 1.57, "acoustic_impedance_of_a_polycrystal_in_MRayl": 19.7, "Debye_temperature_from_the_elastic_constants_in_K": 193, "least_lattice_thermal_conductivity_at_300_K_by_Cahill's_model_in_W/(m_K)": 0.37, "lattice_thermal_conductivity_at_300_K_by_Slack's_formula_in_W/(m_K)": null}, "notes_on_the_results": {"notes": ["Sound, from the elastic constants by VASP's MS2: in a polycrystal 3.51 km/s lengthwise and 1.92 in shear, from a bulk modulus of 41.6 GPa, a shear modulus of 20.7 GPa and a density of 5.61 g/cm³. Its acoustic impedance is 19.7 MRayl.", "The three waves' speeds in km/s are 3.27, 2.20 and 2.20 along a. Over all directions they range from 1.57 to 3.73.", "Debye temperature: 193 K, from a mean speed of 2.12 km/s, which is over the single crystal's directions and weights the slowest waves most.", "Cahill's model gives 0.37 W/(m K) at 300 K for the conductivity that its lattice would have as a glass, which is roughly the least that it could have.", "In MS2 it is a metal, whose electrons carry and scatter heat, so Slack's estimate is left out."]}, "run_times": {"this_calculation": ["The learned potential PET-OMat, finite-difference Hessian to precondition DFT's relaxation, 2 runs (2 atoms): 12 to 13 s each on 4 vCPUs (AMD EPYC).", "VASP, MS2 relaxation in a fixed cell for the elastic constants, 2 runs (2 atoms, 18×18×18 k-mesh, 2 steps): 8.1 to 11 min each on 16 vCPUs.", "Together these used 5.0 vCPU-hours."]}}